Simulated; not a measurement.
{"formula": "MgAl2C2", "space_group": "P-3m1", "property": "point defect", "of": {"defect": "B on C's site"}, "method": {"name": "r²SCAN supercell at one k-point, searched from several starting structures in PBEsol, corrected for its size, and set against HSE06's band edges", "program": "VASP 6.6.1, with our DFT code for the band edges and the permittivity, and pydefect 0.10.1 for the correction", "known_error": "Twenty-four acceptors' levels were 0.26 eV from measured ones on average, and mostly too deep; formation energies were 0.5 eV off for Schottky and Frenkel pairs, nearly all in halides, and a like calculation of neutral oxygen vacancies was 0.8 eV off."}, "notes": ["Charges from +3 to −1 were calculated, in a supercell of 90 atoms whose images lie 10.1 Å apart. There, at one mean-value k-point, away from Γ, VASP relaxed 16 defect structures with PBEsol, and then, with r²SCAN, the best at each charge that the defect held. A relaxation stops, often at its first step in the second functional, once it is predicted to gain under 4 meV more in the first or 8 meV in the second, and that gain is counted. One that runs out of steps may have up to 50 meV left. The size correction (after Kumagai and Oba) uses a static permittivity of 15 to 30 by axis.", "Aligned by the mean electrostatic potential, HSE06's valence-band top lies 0.42 eV below r²SCAN's, and its conduction-band bottom 0.04 eV below r²SCAN's, whose gap is 2.12 eV with the supercell's settings. Unless it is said below, a deep level stays put while those edges move, so its depth changes by that edge's shift.", "The remaining notes are on the crystal's structure and ground state.", "The gap in r²SCAN is typically 20 to 30% too narrow, by our tests."], "caution": "Some of these results are doubtful; see the notes after them.", "structure": {"cell": {"a": 3.373, "c": 5.785}, "sites": [["Mg", "1a", 0, 0, 0], ["Al", "2d", "1/3", "2/3", 0.3506], ["C", "2d", "1/3", "2/3", 0.7296]], "relaxed_in": "r²SCAN", "starting_structure": "a measured one from the Crystallography Open Database"}, "values": {"host_band_gap_eV": 2.49, "stable_charges": [1, 0, -1], "transition_levels": [{"charges": "+1/0", "above_valence_band_eV": 0.36, "below_conduction_band_eV": 2.13}, {"charges": "0/-1", "above_valence_band_eV": 0.66, "below_conduction_band_eV": 1.84}], "formation_energy_with_fermi_level_at_valence_band_top_eV": {"+2": 1.82, "+1": 1.39, "0": 1.75, "-1": 2.41}, "formation_energy_with_fermi_level_in_mid_gap_eV": 1.16, "growth_for_these_energies": {"favours_the_defect": "most", "chemical_potentials_from_elements_at_0_K_eV": {"B": -0.27, "C": -0.35}, "in_equilibrium_with": ["elemental Mg", "solid Al₄C₃ from the Materials Project", "solid MgB₂ from the Materials Project"]}, "unpaired_electrons": {"+1": 2, "0": 1, "-1": 0}, "capture_of_a_carrier": {"charge_before": 0, "captures": "electron", "zero_phonon_line_eV": 1.84, "relaxation_energy_eV": 0.39, "mean_phonon_energy_meV": 65, "huang_rhys_factor": 6.0, "classical_barrier_to_nonradiative_capture_eV": 1.37, "emission_peak_if_radiative_eV": 1.45, "emission_width_at_300_K_eV": 0.4}}, "ground_state": {"method": "r²SCAN", "program": "our DFT code", "energy_above_hull_meV_per_atom": 0, "magnetic_order": "none"}, "notes_on_the_results": {"notes": ["At a charge of −1, it has 4 Al at 2.04 to 2.24 Å and 3 Mg at 2.41 Å, where C had 4 Al at 2.00 to 2.19 Å and 3 Mg at 2.50 Å. At a charge of 0, with one unpaired electron and 35% of the atoms' spin on one B, it has 4 Al at 2.07 to 2.27 Å and 3 Mg at 2.42 to 2.47 Å, where C had 4 Al at 2.00 to 2.19 Å and 3 Mg at 2.50 Å. At a charge of +1, with two unpaired electrons and 32% of the atoms' spin on one B, it has 4 Al at 2.09 to 2.31 Å and 3 Mg at 2.49 Å, where C had 4 Al at 2.00 to 2.19 Å and 3 Mg at 2.50 Å.", "At a charge of 0 the defect can capture an electron from the conduction-band bottom, which frees 1.84 eV. The atoms then move, by 0.9 amu^½ Å in mass-weighted distance, and give 0.39 eV to phonons, so the emission peaks at 1.45 eV. Of that relaxation, 0.15 eV is the correction for the cell's size, mostly for the ions' polarisation beyond it. The motion and its forces are only those within the cell. By the forces that set off that motion, the phonons' mean energy is 65 meV, and so the Huang–Rhys factor is 6.0. That makes the band 0.37 eV wide at half its height in the cold, and 0.40 eV at 300 K. The two states' parabolas cross 1.4 eV up, which is the classical barrier to capture without light. Any error in HSE06's gap passes into these energies. Stiff modes rule the phonons' mean energy, so the Huang–Rhys factor is a lower bound. In our tests in GaN, this method's emission peaks were 0.15 to 0.9 eV too low.", "With the Fermi level at the valence-band top, the formation energy is 2.85 eV at a charge of +3. By these runs that charge is never stable, and in a larger cell the defect may not keep it.", "With the Fermi level less than 0.09 eV below the conduction-band bottom its energy is below zero, so it would form until it had pushed the Fermi level back.", "At a charge of +2, where it isn't stable, the last carriers may be the band's own, which only so small a cell holds near the defect. The level (+1/0) lies inside r²SCAN's own valence band, and would leave the gap if it moved with that edge to HSE06's. Each charge's spin was chosen at a k-point that splits degenerate levels, and in PBEsol unless another came close there, so a higher one may be the true one. Only the nearest neighbours are listed, so longer bonds may be left out. HSE06 often makes so wide a gap too narrow, by a few tenths of an eV or, in the widest, by over 2 eV, so levels may lie further from one edge or both than is given, and one just inside the true gap may be missed. The edges' error also passes into the formation energies of charged states, and of those with a shallow or localised carrier."]}, "run_times": {"this_property": ["Our DFT code, r²SCAN single point (5 atoms, 196 k-points): 5 s on 4 vCPUs (AMD EPYC).", "Our DFT code, HSE06 single point with band energies (5 atoms, 196 k-points, bands at 3 k-points): 16 s on 16 vCPUs (AMD EPYC).", "Our DFT code, r²SCAN single point with band energies (5 atoms, 375 k-points, bands at 4 k-points): 3 s on 4 vCPUs (Intel Xeon 6975P-C).", "Our DFT code, r²SCAN DFPT Γ-point phonons, permittivity and Born charges with their ground state (5 atoms, 196 k-points, further k-points of its own for the field's response): 10 s on 4 vCPUs (AMD EPYC 9R45).", "pydefect, finite-size charge corrections, 26 runs: 1 to 4 s each on 4 vCPUs (AMD EPYC), summing to 72 s.", "Its runs, timed or not, include those on the perfect crystal, and any on an element, but not those behind its hull of competing phases."]}}